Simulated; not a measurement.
{"formula": "Y2Ir3Al5", "space_group": "Cmc2_1", "property": "orbital make-up of the electronic states", "method": {"name": "r²SCAN, with Löwdin's projections of the states", "program": "our DFT code", "known_error": "In our tests on 61 crystals, our DFT code and VASP agreed within 0.05 eV on a centre and 1 point on a share nine times in ten, but another choice of orbitals often changes a share by 10 to 60% of itself, and typically moves a centre by 0.1 eV, or by 0.3 for an early metal's d and 0.7 for a metal's p."}, "notes": ["Our DFT code projects the states on free atoms' orbitals, made orthogonal by Löwdin's method, and our own script averages over energy, so counts and shares are approximate.", "A shell's centre is the mean energy of the middle 80% of its filled states, over all its element's atoms, and its marks are the means around their 10% and 90% points. Its count includes its share of the bonds, so a formally empty shell has one too.", "Energies are from the Fermi level, and states are counted down to −12 eV, or −17 for Y 4d and Al 3p. A shell may have gaps between its marks, so its centre is a mean and needn't be a level. Weight in a distant band can pull a mark far out, and the centre too.", "Densities of states are of both spins, and are converged to about 5%, except beside narrow peaks and in dips. Those at the Fermi level are averaged over about 0.1 eV, so beside a steep edge they take in its tail.", "The rest of the states lies in shells that aren't named, such as most elements' outer s, or in no orbital, as between the atoms. Most metals' empty p shells aren't projected on, so their neighbours' counts and shares take in part of that weight.", "The d shell of Y is wide enough to take in part of the neighbours' states, so its weight in the filled states and at the Fermi level can be too high.", "These states are calculated without spin–orbit coupling, which would split Ir 5d."], "values": {"filled_shells": {"Y 4d": {"electrons_per_atom": 2.1, "centre_eV": -2.85, "lower_mark_eV": -6.1, "upper_mark_eV": -0.4}, "Ir 5d": {"electrons_per_atom": 8.2, "centre_eV": -2.91, "lower_mark_eV": -4.6, "upper_mark_eV": -1.4}, "Al 3p": {"electrons_per_atom": 2.1, "centre_eV": -3.41, "lower_mark_eV": -6.9, "upper_mark_eV": -0.5}}, "states_at_the_fermi_level_per_eV_per_atom": 0.45, "mean_states_per_eV_per_atom_in_ranges_from_the_fermi_level": {"−1.5 to 0 eV": 0.48, "−0.3 to 0 eV": 0.52, "0 to 0.3 eV": 0.49, "0 to 1.5 eV": 0.43}, "shares_at_the_fermi_level_percent": {"Al 3p": 39, "Y 4d": 25, "Ir 5d": 25, "the rest": 12}, "states_at_the_fermi_level_per_eV_per_atom_of_its_element": {"Y 4d": 0.56, "Ir 5d": 0.37, "Al 3p": 0.35}}, "structure": {"cell": {"a": 4.254, "b": 24.724, "c": 6.772}, "sites": [["Y", "4a", 0, 0.0231, 0], ["Y", "4a", 0, 0.3244, 0.0702], ["Ir", "4a", 0, 0.1098, 0.7501], ["Ir", "4a", 0, 0.2724, 0.5919], ["Ir", "4a", 0, 0.4512, 0.784], ["Al", "4a", 0, 0.0976, 0.3781], ["Al", "4a", 0, 0.2064, 0.8911], ["Al", "4a", 0, 0.2148, 0.285], ["Al", "4a", 0, 0.3725, 0.5265], ["Al", "4a", 0, 0.445, 0.1673]], "relaxed_in": "r²SCAN", "starting_structure": "a calculated one from the Alexandria database"}, "ground_state": {"method": "r²SCAN", "program": "our DFT code", "energy_above_hull_meV_per_atom": 90, "magnetic_order": "none"}, "notes_on_the_results": {"notes": ["Within 1.5 eV of the Fermi level the density of states, per eV and atom and averaged over about 0.1 eV, is highest (0.57) at −0.75 eV. Within 1.5 eV of the Fermi level it is lowest (0.29) at the upper end of that range."]}, "run_times": {"this_property": ["Our DFT code, r²SCAN single point with density of states (20 atoms, 486 k-points, 2,560-point k-mesh for the density of states): 7.2 min on 16 vCPUs (Intel Xeon)."]}}